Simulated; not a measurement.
{"material": "amorphous SiO₂/largely crystalline HfO₂ with an oxide layer of 75% Tc and 25% Te", "family": "dipole layers between amorphous silica and largely crystalline hafnia", "design": {"dopant": "Te", "codopant": "Tc", "share": 75}, "added_cations_1e14_per_cm2": {"Tc": 5.44, "Te": 1.81}, "method": "Learned potentials made this structure. NEP89 quenched the two films, and PET-MAD relaxed them, and then, with every mass set to 25 u, melted the middle of the stack at 5000 K, held it at 3200 K for 4.5 ps, cooled it to 1400 K in 9 ps and then to 100 K, and relaxed it. r²SCAN at 500 eV (PAW, Γ point, dipole correction) then relaxed it for up to 12 steps, towards 0.12 eV/Å. Atoms tagged 0 stayed where the potentials put them, and those tagged 2 moved as one body. The undoped stacks' and crystalline oxides' values were calculated beforehand in the DFT code, with the same PAW files. A threshold shift is the vacuum step of a blank, which is the same stack with a layer of HfO₂, less this stack's. In trials with Tc alone, no chain of bonds joined the silica to the hafnia in 8 of 11 cells. The shift of such a cell is that of two separate faces with the oxide between them, and not of a bonded gate stack.", "check_against_measurements": "This method missed its check: for six elements, differences between mean shifts were 0.32 V off, where 0.25 was allowed and predicting no change gives 0.44. That supports a large change's direction, and not its size. The other quantities are unchecked. No measured shift was compared for Tc. No measured shift was compared for Te.", "limits": "There is no silicon channel, gate metal or fixed charge, and the layer was put at the interface by hand. The potentials have no explicit long-range electrostatics. PET-MAD's energies favour large dipoles more than r²SCAN's do, so it probably exaggerates differences between layers. The slab's free faces can set its gap. The melt's height is fixed by an assumed volume for each oxide, which the added thickness mostly repeats.", "note": "This is one small glass. Its step scatters from glass to glass by 0.6 to 1.2 V, depending on the layer, so only the mean of many is a prediction. A state's shares are as the DFT code divides it among the atoms, and another division would give other shares.", "zero_of_the_shifts": "The blank only adds HfO₂ to HfO₂, which should shift nothing, yet its vacuum step lies 0.26 ± 0.05 V from that of the stack with no layer, for an unknown cause. So the zero of these shifts is unsure by about that much, and those from the blank were mostly more negative than the measured ones.", "r2SCAN": {"vacuum_step_hafnia_less_silica_eV": -0.384, "slab_gap_eV": 1.324, "highest_filled_state_shares": {"O": 0.95, "Si": 0.0, "Hf": 0.05, "Tc": 0.0, "Te": 0.0}, "lowest_empty_state_shares": {"O": 0.47, "Si": 0.0, "Hf": 0.02, "Tc": 0.5, "Te": 0.01}, "threshold_shift_V": -1.619, "largest_force_left_eV_per_angstrom": 0.832, "dopants": {"Tc": {"effective_coordination_number": 3.96, "oxygen_bond_angstrom": 1.726, "share_of_its_oxygens_on_Si": 0.04, "share_of_its_oxygens_on_Hf": 0.28}, "Te": {"effective_coordination_number": 3.46, "oxygen_bond_angstrom": 1.937, "share_of_its_oxygens_on_Si": 0.14, "share_of_its_oxygens_on_Hf": 0.14}}, "Si_O_Si_bridges": 47, "oxygens_on_one_Si": 2, "O_O_bonds": 0}, "structure_from_the_learned_potentials": {"cell_angstrom": [10.5, 10.5, 33.0], "elements": "O O Si O Si Si Si O O O O Si O O O O O O O Si O Si O Si O Si Si O O Si O Si O O O O O Si O O Si O Si Si O O Si O O O O Si Si O O O Si O Si O O O O O O O O Si O Si Si O Hf O O Hf O Hf O O Hf O Hf O O O O O Hf Hf O O Hf O O O O Hf O O Hf O O O O O O O Hf Hf O O O O Hf O Hf O Hf Hf O O Hf Hf Hf O O Hf O O Hf O Hf O O O O Hf O Hf O O O O O O O O O O O O O Tc O O O O O O Tc O O Te Tc Tc O Te Tc O O Tc O O O O O", "tags": "011100011011011010010101011011011011110001000101111110110001100010011101221111111222212112211211212112111122122121222221122211212222211122112121111111111111111111111111111111111", "positions_angstrom": [[1.367, 3.552, 9.496], [1.143, 4.736, 11.87], [6.84, 4.924, 10.01], [4.7, 3.798, 12.602], [2.68, 0.043, 7.701], [1.785, 3.06, 8.0], [7.221, 2.867, 6.385], [4.524, 9.088, 13.576], [8.732, 8.798, 11.262], [1.906, 1.447, 7.933], [6.094, 9.612, 11.666], [3.723, 7.94, 12.76], [5.672, 4.278, 9.088], [0.046, 8.735, 14.339], [4.286, 6.421, 12.853], [3.459, 10.0, 9.047], [2.997, 2.581, 14.297], [0.466, 3.497, 7.075], [2.461, 7.602, 9.027], [1.479, 2.278, 14.811], [6.526, 1.433, 5.984], [0.796, 7.539, 13.511], [8.234, 2.994, 7.737], [7.546, 9.872, 11.012], [9.153, 5.465, 7.007], [4.593, 5.235, 11.793], [7.901, 1.06, 13.312], [6.089, 9.77, 7.218], [8.045, 0.758, 11.711], [5.392, 10.293, 12.973], [8.081, 5.749, 9.326], [10.348, 8.975, 11.245], [2.613, 2.596, 11.633], [5.876, 3.805, 6.598], [1.199, 0.723, 14.438], [0.366, 7.602, 11.938], [5.896, 5.811, 11.003], [2.125, 3.952, 10.873], [10.291, 7.312, 8.32], [7.688, 7.738, 7.796], [4.943, 3.433, 7.909], [9.152, 0.506, 14.163], [8.811, 6.591, 8.128], [9.366, 3.856, 6.855], [3.839, 0.305, 6.554], [3.642, 8.358, 11.191], [5.399, 0.698, 6.95], [3.399, 4.959, 10.703], [9.252, 4.719, 12.707], [5.581, 6.103, 15.649], [2.346, 7.902, 13.571], [0.264, 4.694, 13.208], [7.835, 4.006, 12.597], [5.242, 8.067, 9.008], [7.465, 3.815, 11.038], [1.091, 2.425, 16.412], [3.756, 8.474, 9.579], [8.5, 3.417, 5.466], [6.584, 8.789, 8.385], [4.487, 1.096, 12.633], [0.524, 6.047, 14.072], [1.533, 9.385, 7.405], [3.312, 3.668, 7.698], [7.314, 9.8, 9.434], [6.586, 0.341, 13.922], [0.505, 9.265, 9.798], [5.182, 1.82, 8.141], [0.057, 10.281, 13.813], [7.793, 2.654, 13.457], [3.723, 2.501, 12.822], [1.046, 8.33, 8.584], [0.272, 10.22, 12.203], [8.486, 9.585, 26.0], [4.988, 0.52, 27.527], [1.548, 6.82, 23.697], [1.475, 10.465, 22.168], [1.529, 9.322, 23.85], [4.983, 5.272, 22.231], [6.845, 5.274, 18.042], [5.033, 9.344, 23.807], [10.289, 2.6, 23.373], [10.233, 5.452, 25.718], [1.481, 4.333, 26.004], [3.236, 0.197, 25.715], [3.234, 5.444, 25.709], [8.395, 6.776, 23.568], [10.236, 0.202, 25.708], [3.262, 4.021, 22.034], [1.658, 5.38, 22.272], [6.736, 6.92, 27.1], [1.484, 0.519, 27.528], [6.763, 9.196, 21.708], [4.921, 0.116, 22.177], [1.481, 2.961, 27.478], [0.946, 7.68, 18.164], [6.704, 3.983, 21.947], [4.981, 2.962, 27.482], [8.318, 5.352, 22.023], [3.233, 2.918, 25.522], [4.003, 6.376, 18.049], [6.745, 2.634, 23.416], [8.483, 5.772, 27.534], [8.796, 4.846, 19.988], [1.386, 4.049, 23.85], [5.032, 6.786, 23.679], [10.406, 10.17, 17.466], [10.234, 8.175, 25.521], [6.735, 8.174, 25.517], [6.712, 7.921, 23.327], [10.235, 6.922, 27.106], [4.985, 5.771, 27.523], [8.673, 4.06, 23.625], [10.236, 2.926, 25.52], [10.228, 1.153, 21.903], [3.236, 6.917, 27.097], [3.235, 8.17, 25.513], [10.236, 1.669, 27.102], [6.737, 0.201, 25.71], [6.736, 1.667, 27.105], [3.21, 2.601, 23.406], [6.483, 2.692, 19.144], [8.486, 0.519, 27.528], [1.485, 9.584, 25.999], [3.235, 1.667, 27.106], [10.208, 7.758, 23.431], [5.019, 4.057, 23.896], [8.484, 8.214, 27.474], [3.292, 7.937, 23.39], [4.984, 8.212, 27.471], [8.487, 2.961, 27.476], [4.984, 4.329, 26.003], [6.736, 5.448, 25.712], [8.485, 4.336, 26.006], [3.262, 9.265, 21.892], [6.667, 6.489, 21.757], [8.37, 9.298, 23.891], [1.487, 8.212, 27.472], [4.986, 9.583, 25.999], [4.941, 1.538, 23.656], [8.523, 0.066, 22.303], [1.487, 5.771, 27.529], [1.485, 1.48, 23.656], [6.73, 2.922, 25.525], [7.02, 7.856, 14.075], [10.254, 6.167, 22.015], [3.32, 6.52, 21.898], [4.549, 3.633, 17.506], [6.745, 1.167, 22.032], [9.058, 8.412, 19.219], [3.365, 8.943, 18.829], [8.543, 1.542, 23.743], [10.385, 2.17, 19.028], [5.455, 0.146, 19.928], [5.65, 4.075, 18.688], [4.946, 8.567, 16.653], [3.192, 1.218, 21.83], [1.684, 5.416, 20.124], [8.745, 3.635, 17.212], [6.084, 8.056, 19.257], [4.873, 4.77, 20.063], [1.054, 3.849, 19.678], [7.058, 10.094, 17.859], [6.845, 5.051, 13.375], [9.857, 1.984, 17.27], [0.114, 9.017, 18.75], [6.873, 9.776, 19.493], [1.012, 9.805, 20.003], [8.886, 5.32, 18.181], [6.945, 6.302, 14.703], [8.238, 0.143, 20.129], [0.507, 3.344, 14.06], [4.558, 7.961, 18.174], [8.336, 6.043, 15.644], [0.458, 3.58, 21.391], [2.42, 2.974, 19.349], [10.158, 9.146, 22.047], [0.388, 4.559, 18.174]]}, "structure_after_r2SCAN": {"cell_angstrom": [10.5, 10.5, 33.0], "elements": "O O Si O Si Si Si O O O O Si O O O O O O O Si O Si O Si O Si Si O O Si O Si O O O O O Si O O Si O Si Si O O Si O O O O Si Si O O O Si O Si O O O O O O O O Si O Si Si O Hf O O Hf O Hf O O Hf O Hf O O O O O Hf Hf O O Hf O O O O Hf O O Hf O O O O O O O Hf Hf O O O O Hf O Hf O Hf Hf O O Hf Hf Hf O O Hf O O Hf O Hf O O O O Hf O Hf O O O O O O O O O O O O O Tc O O O O O O Tc O O Te Tc Tc O Te Tc O O Tc O O O O O", "tags": "011100011011011010010101011011011011110001000101111110110001100010011101221111111222212112211211212112111122122121222221122211212222211122112121111111111111111111111111111111111", "positions_angstrom": [[1.367, 3.552, 9.496], [1.118, 4.618, 11.919], [6.841, 4.94, 10.022], [4.805, 3.772, 12.431], [2.68, 0.043, 7.701], [1.785, 3.06, 8.0], [7.221, 2.867, 6.385], [4.601, 9.06, 13.572], [8.794, 8.827, 11.249], [1.906, 1.447, 7.933], [6.162, 9.541, 11.663], [3.764, 7.935, 12.761], [5.672, 4.278, 9.088], [0.12, 8.788, 14.365], [4.282, 6.4, 12.842], [3.459, 10.0, 9.047], [3.162, 2.537, 14.105], [0.466, 3.497, 7.075], [2.461, 7.602, 9.027], [1.72, 2.306, 14.792], [6.526, 1.433, 5.984], [0.847, 7.578, 13.533], [8.234, 2.994, 7.737], [7.589, 9.868, 11.007], [9.153, 5.465, 7.007], [4.593, 5.253, 11.746], [7.921, 1.079, 13.305], [6.089, 9.77, 7.218], [8.049, 0.77, 11.696], [5.465, 10.252, 12.943], [8.081, 5.749, 9.326], [10.402, 9.002, 11.27], [2.71, 2.559, 11.492], [5.876, 3.805, 6.598], [1.232, 0.789, 14.501], [0.411, 7.627, 11.962], [5.881, 5.861, 10.959], [2.126, 3.944, 10.871], [10.291, 7.312, 8.32], [7.688, 7.738, 7.796], [4.943, 3.433, 7.909], [9.197, 0.554, 14.127], [8.811, 6.591, 8.128], [9.366, 3.856, 6.855], [3.839, 0.305, 6.554], [3.66, 8.367, 11.192], [5.399, 0.698, 6.95], [3.347, 5.015, 10.707], [9.273, 4.706, 12.894], [5.689, 6.623, 15.521], [2.396, 7.949, 13.579], [0.313, 4.683, 13.308], [7.831, 4.059, 12.678], [5.242, 8.067, 9.008], [7.509, 3.907, 11.096], [1.892, 2.531, 16.4], [3.756, 8.474, 9.579], [8.5, 3.417, 5.466], [6.584, 8.789, 8.385], [4.6, 1.045, 12.48], [0.613, 6.08, 14.091], [1.533, 9.385, 7.405], [3.312, 3.668, 7.698], [7.314, 9.8, 9.434], [6.622, 0.328, 13.909], [0.505, 9.265, 9.798], [5.182, 1.82, 8.141], [0.112, 10.338, 13.837], [7.747, 2.664, 13.456], [3.851, 2.458, 12.642], [1.046, 8.33, 8.584], [0.349, 10.245, 12.222], [10.64, 10.081, 26.134], [7.142, 1.016, 27.661], [3.7, 7.312, 23.826], [3.606, 10.975, 22.325], [3.679, 9.81, 23.987], [7.12, 5.774, 22.392], [8.809, 5.974, 18.366], [7.223, 9.844, 23.882], [12.431, 3.11, 23.52], [12.387, 5.949, 25.852], [3.635, 4.83, 26.138], [5.39, 0.693, 25.849], [5.388, 5.94, 25.843], [10.546, 7.266, 23.734], [12.39, 0.698, 25.841], [5.379, 4.537, 22.181], [3.788, 5.895, 22.385], [8.89, 7.416, 27.234], [3.638, 1.015, 27.662], [9.093, 9.587, 21.717], [6.981, 0.68, 22.311], [3.635, 3.457, 27.612], [2.978, 8.407, 18.072], [8.853, 4.46, 22.079], [7.135, 3.458, 27.616], [10.468, 5.855, 22.198], [5.387, 3.414, 25.656], [6.007, 6.849, 18.338], [8.88, 3.115, 23.556], [10.637, 6.269, 27.668], [10.921, 5.476, 20.11], [3.522, 4.556, 23.967], [7.173, 7.284, 23.834], [12.158, 10.846, 17.838], [12.388, 8.672, 25.655], [8.889, 8.67, 25.651], [8.869, 8.402, 23.482], [12.389, 7.419, 27.24], [7.139, 6.267, 27.657], [10.812, 4.562, 23.779], [12.39, 3.422, 25.654], [12.385, 1.672, 22.025], [5.39, 7.414, 27.231], [5.389, 8.666, 25.647], [12.39, 2.165, 27.236], [8.891, 0.697, 25.844], [8.89, 2.163, 27.239], [5.319, 3.129, 23.557], [8.568, 3.281, 19.191], [10.64, 1.015, 27.662], [3.639, 10.08, 26.133], [5.389, 2.163, 27.24], [12.365, 8.267, 23.576], [7.166, 4.552, 24.028], [10.638, 8.71, 27.607], [5.438, 8.439, 23.522], [7.138, 8.708, 27.605], [10.641, 3.457, 27.609], [7.138, 4.826, 26.137], [8.89, 5.945, 25.846], [10.639, 4.832, 26.139], [5.394, 9.785, 22.024], [8.81, 6.97, 21.934], [10.506, 9.799, 24.003], [3.641, 8.709, 27.606], [7.14, 10.08, 26.133], [7.048, 2.053, 23.794], [10.702, 0.582, 22.426], [3.641, 6.268, 27.663], [3.613, 1.975, 23.812], [8.884, 3.418, 25.658], [7.421, 7.885, 13.802], [12.388, 6.696, 22.162], [5.462, 7.03, 22.025], [6.594, 4.244, 17.597], [8.869, 1.586, 22.218], [11.24, 8.82, 19.543], [5.555, 9.551, 18.635], [10.693, 2.043, 23.865], [12.21, 2.822, 19.308], [7.57, 0.642, 20.108], [7.66, 4.656, 18.822], [7.337, 8.662, 16.744], [5.298, 1.761, 21.962], [3.707, 5.912, 20.216], [10.504, 4.209, 17.48], [8.026, 8.474, 19.584], [6.872, 5.204, 20.241], [2.979, 4.398, 19.78], [9.194, 10.21, 18.15], [6.828, 5.107, 13.444], [11.156, 2.382, 17.864], [2.156, 9.588, 18.928], [8.979, 10.193, 19.828], [3.182, 10.3, 20.121], [10.885, 5.896, 18.304], [7.096, 6.483, 14.653], [10.368, 0.707, 20.228], [0.646, 3.4, 14.231], [6.713, 8.38, 18.294], [8.396, 6.105, 15.649], [2.472, 4.11, 21.521], [4.288, 3.448, 19.428], [12.332, 9.664, 22.192], [2.313, 5.097, 18.244]]}, "run_times": ["melt and quench of 2 cells with the learned potential PET-MAD, 64 runs (177 atoms): 2,347 to 5,969 s each on 4 vCPUs (AMD EPYC, Intel Xeon).", "r²SCAN relaxation, 125 runs (177 atoms): 145 to 1,381 s each on 16 vCPUs (AMD EPYC, Intel Xeon).", "HSE06 single point, 3 runs (177 atoms): 746 to 1,164 s each on 16 vCPUs (AMD EPYC)."]}